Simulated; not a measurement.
{"material": "Ba₀.₅Sr₀.₅ZrO₃/KNbO₃ on PrScO₃(001)", "family": "junctions of perovskite oxides", "design": {"substrate": "PrScO3", "face": "001", "first": "Ba0.5Sr0.5ZrO3", "second": "KNbO3"}, "junction": "Ba₀.₅Sr₀.₅ZrO₃/KNbO₃ on PrScO₃(001)", "structure": "perovskite", "substrate": "PrScO₃", "face": "(001)", "method": {"program": "dft", "version": "0.2.0 for most permittivities and relaxations of superlattices", "settings": "PAW at 520 eV. Each layer is relaxed in r²SCAN as a strained bulk crystal. Its band edges are those of a dielectric-dependent hybrid, which is PBE0 with its share of exact exchange set once to the inverse of the layer's electronic permittivity in r²SCAN. r²SCAN adds the shifts from a finer k-mesh and from spin–orbit coupling. The potentials at the atoms of an r²SCAN superlattice line up the two layers, whose middles are held while the interfaces relax, and the barriers are the mean of its two interfaces'."}, "check_against_measurements": {"summary": "The barrier for holes was compared with five measured junctions (Schafranek et al., 2011; Treske et al., 2015; Baniecki et al., 2017; Kim et al., 2019; Hoffmann et al., 2026), which are too few for a verdict. Two of the five are photoemission values that their authors think 0.3 and 0.4 eV too small, and two more junctions were left out since laboratories disagree. Its mean error was 0.58 eV in a value, more than the measured values' mean size of 0.34 eV, and 0.43 eV in a change between two junctions, which beats predicting no change (0.73 eV) only through one of the five. Two barriers calculated as 1.1 eV were measured as 0.16 and 0.30 eV, and one calculated as −0.54 eV as 0.15 eV. HSE06, which hadn't been chosen beforehand, did better on the same five, with 0.37 eV in a value and 0.16 eV in a change. The barrier for electrons did worse than predicting no change, with a mean error of 1.2 eV on six junctions, whose values were derived from valence offsets and gaps, or from tunnelling fits that their authors call underestimates (Kim et al., 2017 and 2019; Cho et al., 2021). Alloys and the gaps are unchecked.", "properties": {"barrier for holes": {"bar": "missed, with too few cases, an error in a change of 0.43 eV, against a bar of 0.35 and 0.73 for predicting no change, and an error in a value of 0.58 eV, against a bar of 0.17", "least_change_taken_as_resolved": "0.75 eV"}}, "failed": {"barrier for electrons": "an error in a change of 0.83 eV, against a bar of 0.13 and 0.27 for predicting no change"}}, "warnings": "An alloy is one small ordered cell, the interfaces are undoped, and the atoms don't vibrate. Whether a layer could be grown, or would relax its strain, separate or take another structure, is untested. Each bulk layer keeps a centre of inversion, so a ferroelectric is calculated unpolarised. The superlattice's free planes can polarise. In five junctions with a titanate, barring their moves in the plane changed the r²SCAN line-up by up to 0.05 eV. Relaxed in the DFT code's r²SCAN, eleven alloys' lattice constants lay from 0.1% below to 0.8% above the interpolated ones, so an alloy's strains can be out by that much. Two B cations in equal amounts are in rock-salt order, whose gap may be far from a random alloy's. The layers share an AO plane at one interface and a BO₂ plane at the other, and the barriers are the mean of the two. Those planes leave no charge even where the cations' valences differ, so any electron gas is left out.", "definitions": "The barrier for electrons is the second layer's conduction edge less the first's, and that for holes is the first's valence edge less the second's. Of the four methods, the last is the result, and the only one that the check against measurements speaks of. The substrate only sets the lattice in the plane. Strain is positive under tension, against a lattice that in an alloy is interpolated linearly between calculated ones.", "barriers_from_the_first_layer_into_the_second_eV": {"r²SCAN": {"electrons": -2.052, "holes": -0.155}, "HSE06": {"electrons": -2.139, "holes": -0.181}, "dielectric-dependent hybrid": {"electrons": -2.265, "holes": -0.501}, "that hybrid with spin–orbit coupling": {"electrons": -2.277, "holes": -0.501}}, "calculated_alignment": "straddling (type I)", "layers": [{"material": "Ba₀.₅Sr₀.₅ZrO₃", "is_an_ordered_model_of_an_alloy": true, "strains_along_the_cell_vectors_in_the_plane_percent": [-2.93, -2.93], "principal_strains_in_the_plane_percent": [-2.93, -2.93], "strain_along_the_growth_percent": 2.63, "mean_bonds_A": {"Zr–O": 2.086}, "mean_B_O_B_angles_degrees": {"in the plane": 156.3, "across the plane": 179.9}, "electronic_permittivity_r2scan": 4.4, "share_of_exact_exchange": 0.227, "orbitals_of_the_edges_r2scan": {"valence": {"O 2p": 0.976, "Zr 4p": 0.006, "Ba 5p": 0.011}, "conduction": {"O 2p": 0.027, "Zr 4d": 0.972}}, "gap_eV": {"r²SCAN": 4.092, "HSE06": 5.078, "dielectric-dependent hybrid": 5.625, "that hybrid with spin–orbit coupling": 5.599}, "structure_before_relaxing_A": {"symbols": ["O", "O", "O", "O", "O", "O", "O", "O", "O", "O", "O", "O", "Zr", "Zr", "Zr", "Zr", "Ba", "Sr", "Ba", "Sr"], "cell": [[5.708, 0.0, 0.0], [0.0, 5.708, 0.0], [0.0, 0.0, 8.464441]], "positions": [[1.2843, 1.5697, -0.211626], [4.1383, 1.2843, 0.211626], [1.5697, 4.4237, -0.211626], [4.4237, 4.1383, 0.211626], [0.28538, 0.0, 2.11611], [2.56862, 2.854, 2.11611], [1.5697, 1.2843, 4.443846], [4.4237, 1.5697, 4.020595], [1.2843, 4.1383, 4.443846], [4.1383, 4.4237, 4.020595], [-0.28538, 0.0, 6.348331], [3.13938, 2.854, 6.348331], [0.0, 0.0, 0.0], [2.854, 2.854, 0.0], [0.0, 0.0, 4.23222], [2.854, 2.854, 4.23222], [2.854, 0.0, 2.11611], [0.0, 2.854, 2.11611], [2.854, 0.0, 6.348331], [0.0, 2.854, 6.348331]]}, "structure_after_relaxing_A": {"symbols": ["O", "O", "O", "O", "O", "O", "O", "O", "O", "O", "O", "O", "Zr", "Zr", "Zr", "Zr", "Ba", "Sr", "Ba", "Sr"], "cell": [[5.708, 0.0, 0.0], [0.0, 5.708, 0.0], [0.0, -0.000165, 8.533928]], "positions": [[1.108461, 1.745369, 8.532317], [4.001106, 1.147103, 0.001082], [1.706894, 4.560732, 8.532846], [4.599539, 3.962466, 0.001611], [0.00156, -4.1e-05, 2.133482], [2.851314, 2.853959, 2.133482], [1.706894, 1.14702, 4.268046], [4.599539, 1.745452, 4.265353], [1.108461, 3.962383, 4.268575], [4.001106, 4.560815, 4.265882], [5.70644, -0.000124, 6.400446], [2.856686, 2.853876, 6.400446], [-0.0, -0.0, 0.0], [2.854, 2.854, 0.0], [-0.0, -8.3e-05, 4.266964], [2.854, 2.853917, 4.266964], [2.854118, -4.1e-05, 2.133482], [0.000927, 2.853959, 2.133482], [2.853882, -0.000124, 6.400446], [-0.000927, 2.853876, 6.400446]]}}, {"material": "KNbO₃", "is_an_ordered_model_of_an_alloy": false, "strains_along_the_cell_vectors_in_the_plane_percent": [0.99, 0.99], "principal_strains_in_the_plane_percent": [0.99, 0.99], "strain_along_the_growth_percent": -0.37, "mean_bonds_A": {"Nb–O": 2.009}, "mean_B_O_B_angles_degrees": {"in the plane": 180.0, "across the plane": 180.0}, "electronic_permittivity_r2scan": 5.79, "share_of_exact_exchange": 0.173, "orbitals_of_the_edges_r2scan": {"valence": {"O 2p": 1.0}, "conduction": {"Nb 4d": 1.0}}, "gap_eV": {"r²SCAN": 1.885, "HSE06": 2.759, "dielectric-dependent hybrid": 2.859, "that hybrid with spin–orbit coupling": 2.821}, "structure_before_relaxing_A": {"symbols": ["O", "O", "O", "O", "O", "O", "O", "O", "O", "O", "O", "O", "Nb", "Nb", "Nb", "Nb", "K", "K", "K", "K"], "cell": [[5.708, 0.0, 0.0], [0.0, 5.708, 0.0], [0.0, 0.0, 7.944863]], "positions": [[1.2843, 1.5697, -0.19865], [4.1383, 1.2843, 0.19865], [1.5697, 4.4237, -0.19865], [4.4237, 4.1383, 0.19865], [0.285359, 0.0, 1.986216], [2.568641, 2.854, 1.986216], [1.2843, 1.5697, 4.171081], [4.1383, 1.2843, 3.773782], [1.5697, 4.4237, 4.171081], [4.4237, 4.1383, 3.773782], [-0.285359, 0.0, 5.958647], [3.139359, 2.854, 5.958647], [0.0, 0.0, 0.0], [2.854, 2.854, 0.0], [0.0, 0.0, 3.972431], [2.854, 2.854, 3.972431], [2.854, 0.0, 1.986216], [0.0, 2.854, 1.986216], [2.854, 0.0, 5.958647], [0.0, 2.854, 5.958647]]}, "structure_after_relaxing_A": {"symbols": ["O", "O", "O", "O", "O", "O", "O", "O", "O", "O", "O", "O", "Nb", "Nb", "Nb", "Nb", "K", "K", "K", "K"], "cell": [[5.708, 0.0, 0.0], [0.0, 5.708, 0.0], [0.0, 0.0, 7.962785]], "positions": [[1.42703, 1.426978, 7.962469], [4.28103, 1.427022, 0.000316], [1.42697, 4.280978, 7.962469], [4.28097, 4.281022, 0.000316], [0.000495, -8.2e-05, 1.990696], [2.853505, 2.853918, 1.990696], [1.42703, 1.426978, 3.981708], [4.28103, 1.427022, 3.981076], [1.42697, 4.280978, 3.981708], [4.28097, 4.281022, 3.981076], [5.707505, 8.2e-05, 5.972088], [2.854495, 2.854082, 5.972088], [-0.0, 0.0, 0.0], [2.854, 2.854, 0.0], [-0.0, -0.0, 3.981392], [2.854, 2.854, 3.981392], [2.854011, -2.2e-05, 1.990696], [-1.1e-05, 2.853978, 1.990696], [2.853989, 2.2e-05, 5.972088], [1.1e-05, 2.854022, 5.972088]]}}], "superlattice": {"thicknesses_A": {"Ba₀.₅Sr₀.₅ZrO₃": 23.5, "KNbO₃": 25.9}, "atoms_held": [1, 3, 6, 8, 11, 14, 17, 20, 23, 26, 29, 31, 34, 36, 39, 42, 45, 48, 51, 53, 56, 59, 63, 66, 70, 73, 76, 79, 82, 85, 89, 92, 95, 98, 102, 105, 108, 111, 115, 118], "structure_before_relaxing_A": {"symbols": ["O", "O", "O", "O", "O", "O", "O", "O", "O", "O", "O", "O", "O", "O", "O", "O", "O", "O", "O", "O", "O", "O", "O", "O", "O", "O", "O", "O", "O", "O", "O", "O", "O", "Zr", "Zr", "Zr", "Zr", "Zr", "Zr", "Zr", "Zr", "Zr", "Zr", "Zr", "Ba", "Ba", "Ba", "Sr", "Sr", "Sr", "Ba", "Ba", "Sr", "Sr", "Sr", "O", "O", "O", "O", "O", "O", "O", "O", "O", "O", "O", "O", "O", "O", "O", "O", "O", "O", "O", "O", "O", "O", "O", "O", "O", "O", "O", "O", "O", "O", "O", "O", "O", "O", "O", "O", "O", "O", "O", "Nb", "Nb", "Nb", "Nb", "Nb", "Nb", "Nb", "Nb", "Nb", "Nb", "Nb", "Nb", "Nb", "K", "K", "K", "K", "K", "K", "K", "K", "K", "K", "K", "K", "K"], "cell": [[5.708, 0.0, 0.0], [0.0, 5.708, 0.0], [0.0, -0.000454, 49.347353]], "positions": [[1.108461, 1.74508, 49.345742], [1.108461, 1.745369, 8.532317], [1.108461, 1.745204, 17.066245], [4.001106, 1.146938, 8.53501], [4.001106, 1.146773, 17.068938], [1.706894, 4.560443, 49.346271], [1.706894, 4.560732, 8.532846], [1.706894, 4.560567, 17.066774], [4.599539, 3.962301, 8.535539], [4.599539, 3.962136, 17.069467], [0.00156, 5.707959, 2.133482], [0.00156, 5.707794, 10.66741], [0.00156, 5.707629, 19.201338], [2.851314, 2.853959, 2.133482], [2.851314, 2.853794, 10.66741], [2.851314, 2.853629, 19.201338], [1.706894, 1.14702, 4.268046], [1.706894, 1.146855, 12.801974], [1.706894, 1.14669, 21.335902], [4.599539, 1.745452, 4.265353], [4.599539, 1.745287, 12.799281], [4.599539, 1.745122, 21.333209], [1.108461, 3.962383, 4.268575], [1.108461, 3.962218, 12.802503], [1.108461, 3.962053, 21.336431], [4.001106, 4.560815, 4.265882], [4.001106, 4.56065, 12.79981], [4.001106, 4.560485, 21.333738], [5.70644, 5.707876, 6.400446], [5.70644, 5.707711, 14.934374], [2.856686, 2.853876, 6.400446], [2.856686, 2.853711, 14.934374], [2.856686, 2.853546, 23.468302], [0.0, 0.0, -0.0], [0.0, 5.707835, 8.533928], [0.0, 5.70767, 17.067856], [2.854, 2.853835, 8.533928], [2.854, 2.85367, 17.067856], [0.0, 5.707917, 4.266964], [0.0, 5.707752, 12.800892], [0.0, 5.707587, 21.33482], [2.854, 2.853917, 4.266964], [2.854, 2.853752, 12.800892], [2.854, 2.853587, 21.33482], [2.854118, 5.707959, 2.133482], [2.854118, 5.707794, 10.66741], [2.854118, 5.707629, 19.201338], [0.000927, 2.853959, 2.133482], [0.000927, 2.853794, 10.66741], [0.000927, 2.853629, 19.201338], [2.853882, 5.707876, 6.400446], [2.853882, 5.707711, 14.934374], [5.707073, 2.853876, 6.400446], [5.707073, 2.853711, 14.934374], [5.707073, 2.853546, 23.468302], [1.42703, 1.426524, 25.458683], [1.42703, 1.426524, 33.421468], [1.42703, 1.426524, 41.384253], [4.28103, 1.426568, 25.459315], [4.28103, 1.426568, 33.4221], [4.28103, 1.426568, 41.384885], [4.28103, 1.427022, 0.000316], [1.42697, 4.280524, 25.458683], [1.42697, 4.280524, 33.421468], [1.42697, 4.280524, 41.384253], [4.28097, 4.280568, 25.459315], [4.28097, 4.280568, 33.4221], [4.28097, 4.280568, 41.384885], [4.28097, 4.281022, 0.000316], [0.000495, 5.707464, 27.449695], [0.000495, 5.707464, 35.41248], [0.000495, 5.707464, 43.375265], [2.853505, 2.853464, 27.449695], [2.853505, 2.853464, 35.41248], [2.853505, 2.853464, 43.375265], [1.42703, 1.426524, 29.440707], [1.42703, 1.426524, 37.403492], [1.42703, 1.426524, 45.366277], [4.28103, 1.426568, 29.440075], [4.28103, 1.426568, 37.40286], [4.28103, 1.426568, 45.365645], [1.42697, 4.280524, 29.440707], [1.42697, 4.280524, 37.403492], [1.42697, 4.280524, 45.366277], [4.28097, 4.280568, 29.440075], [4.28097, 4.280568, 37.40286], [4.28097, 4.280568, 45.365645], [5.707505, 5.707628, 23.468302], [5.707505, 5.707628, 31.431087], [5.707505, 5.707628, 39.393872], [5.707505, -0.000372, 47.356657], [2.854495, 2.853628, 31.431087], [2.854495, 2.853628, 39.393872], [2.854495, 2.853628, 47.356657], [0.0, 5.707546, 25.458999], [0.0, 5.707546, 33.421784], [0.0, 5.707546, 41.384569], [2.854, 2.853546, 25.458999], [2.854, 2.853546, 33.421784], [2.854, 2.853546, 41.384569], [2.854, 2.854, 0.0], [0.0, 5.707546, 29.440391], [0.0, 5.707546, 37.403176], [0.0, 5.707546, 45.365961], [2.854, 2.853546, 29.440391], [2.854, 2.853546, 37.403176], [2.854, 2.853546, 45.365961], [2.854011, 5.707524, 27.449695], [2.854011, 5.707524, 35.41248], [2.854011, 5.707524, 43.375265], [5.707989, 2.853524, 27.449695], [5.707989, 2.853524, 35.41248], [5.707989, 2.853524, 43.375265], [2.853989, 5.707568, 23.468302], [2.853989, 5.707568, 31.431087], [2.853989, 5.707568, 39.393872], [2.853989, -0.000432, 47.356657], [1.1e-05, 2.853568, 31.431087], [1.1e-05, 2.853568, 39.393872], [1.1e-05, 2.853568, 47.356657]]}, "structure_after_relaxing_A": {"symbols": ["O", "O", "O", "O", "O", "O", "O", "O", "O", "O", "O", "O", "O", "O", "O", "O", "O", "O", "O", "O", "O", "O", "O", "O", "O", "O", "O", "O", "O", "O", "O", "O", "O", "Zr", "Zr", "Zr", "Zr", "Zr", "Zr", "Zr", "Zr", "Zr", "Zr", "Zr", "Ba", "Ba", "Ba", "Sr", "Sr", "Sr", "Ba", "Ba", "Sr", "Sr", "Sr", "O", "O", "O", "O", "O", "O", "O", "O", "O", "O", "O", "O", "O", "O", "O", "O", "O", "O", "O", "O", "O", "O", "O", "O", "O", "O", "O", "O", "O", "O", "O", "O", "O", "O", "O", "O", "O", "O", "O", "Nb", "Nb", "Nb", "Nb", "Nb", "Nb", "Nb", "Nb", "Nb", "Nb", "Nb", "Nb", "Nb", "K", "K", "K", "K", "K", "K", "K", "K", "K", "K", "K", "K", "K"], "cell": [[5.708, 0.0, 0.0], [0.0, 5.708, 0.0], [0.0, -0.000454, 49.347353]], "positions": [[1.393536, 1.535819, 49.526942], [1.108461, 1.745369, 8.532317], [1.105115, 1.745137, 17.069322], [4.001106, 1.146938, 8.53501], [3.998883, 1.146134, 17.085001], [1.513375, 4.28778, 49.497282], [1.706894, 4.560732, 8.532846], [1.709332, 4.564456, 17.068815], [4.599539, 3.962301, 8.535539], [4.598326, 3.959835, 17.064975], [-0.001324, 5.708488, 2.15968], [0.00156, 5.707794, 10.66741], [0.001347, 5.684761, 19.206639], [2.857323, 2.855554, 2.12447], [2.851314, 2.853794, 10.66741], [2.840517, 2.865032, 19.207361], [1.710706, 1.144409, 4.270303], [1.706894, 1.146855, 12.801974], [1.662783, 1.179718, 21.315708], [4.603037, 1.748202, 4.267772], [4.599539, 1.745287, 12.799281], [4.579033, 1.729555, 21.312742], [1.108796, 3.959279, 4.26606], [1.108461, 3.962218, 12.802503], [1.103895, 3.961635, 21.36528], [3.998852, 4.561775, 4.272124], [4.001106, 4.56065, 12.79981], [4.034531, 4.515686, 21.33778], [5.707787, 5.704736, 6.405048], [5.70644, 5.707711, 14.934374], [2.854162, 2.853909, 6.39783], [2.856686, 2.853711, 14.934374], [2.917398, 2.84244, 23.501315], [0.000332, -0.009105, 0.052017], [0.0, 5.707835, 8.533928], [-0.000221, 5.705285, 17.06948], [2.854, 2.853835, 8.533928], [2.851347, 2.854067, 17.069643], [0.000453, 5.706782, 4.277897], [0.0, 5.707752, 12.800892], [-0.007442, 5.70682, 21.321704], [2.855116, 2.852621, 4.264192], [2.854, 2.853752, 12.800892], [2.83737, 2.852141, 21.322392], [2.854574, 5.70344, 2.122478], [2.854118, 5.707794, 10.66741], [2.855126, 5.706964, 19.227382], [-0.000525, 2.84786, 2.13086], [0.000927, 2.853794, 10.66741], [-0.00733, 2.854851, 19.217091], [2.854393, 5.707247, 6.401478], [2.853882, 5.707711, 14.934374], [5.709729, 2.856151, 6.400731], [5.707073, 2.853711, 14.934374], [5.615761, 2.863783, 23.380236], [1.417667, 1.465605, 25.417672], [1.42703, 1.426524, 33.421468], [1.419643, 1.387587, 41.386166], [4.315261, 1.430296, 25.439314], [4.28103, 1.426568, 33.4221], [4.287618, 1.387202, 41.386448], [4.192976, 1.414538, 0.151365], [1.444102, 4.267762, 25.412437], [1.42697, 4.280524, 33.421468], [1.438797, 4.236274, 41.387083], [4.343996, 4.252555, 25.422], [4.28097, 4.280568, 33.4221], [4.269219, 4.236181, 41.387335], [4.313802, 4.168515, 0.170144], [-0.003217, 5.705585, 27.445006], [0.000495, 5.707464, 35.41248], [2.6e-05, 5.705081, 43.367043], [2.846415, 2.857429, 27.441673], [2.853505, 2.853464, 35.41248], [2.854335, 2.848737, 43.38599], [1.391149, 1.414589, 29.436197], [1.42703, 1.426524, 37.403492], [1.445734, 1.458366, 45.3701], [4.243604, 1.439153, 29.434362], [4.28103, 1.426568, 37.40286], [4.266484, 1.462093, 45.370589], [1.390049, 4.29222, 29.438536], [1.42697, 4.280524, 37.403492], [1.420764, 4.301789, 45.371226], [4.24264, 4.270453, 29.436199], [4.28097, 4.280568, 37.40286], [4.285624, 4.304985, 45.373099], [5.713084, 5.723642, 23.498303], [5.688363, 5.708362, 31.430891], [5.707505, 5.707628, 39.393872], [5.710238, 0.030711, 47.312447], [2.83626, 2.8533, 31.430179], [2.854495, 2.853628, 39.393872], [2.852628, 2.85874, 47.405735], [-0.136652, 5.709986, 25.434883], [0.0, 5.707546, 33.421784], [0.000348, 5.85393, 41.39687], [2.717059, 2.854366, 25.435353], [2.854, 2.853546, 33.421784], [2.854436, 2.995607, 41.376923], [2.853305, 2.845449, 0.019942], [0.151437, 5.707714, 29.434458], [0.0, 5.707546, 37.403176], [0.000164, 5.546246, 45.386571], [3.005004, 2.854361, 29.435318], [2.854, 2.853546, 37.403176], [2.853949, 2.701197, 45.349296], [2.857628, 5.708042, 27.444183], [2.854011, 5.707524, 35.41248], [2.854348, 5.700558, 43.375843], [5.713863, 2.854491, 27.458499], [5.707989, 2.853524, 35.41248], [5.708158, 2.849478, 43.37641], [2.805334, 5.701811, 23.425635], [2.890112, 5.707982, 31.44548], [2.853989, 5.707568, 39.393872], [2.856164, -0.045264, 47.364804], [0.036199, 2.853527, 31.445685], [1.1e-05, 2.853568, 39.393872], [-0.001374, 2.8043, 47.375012]]}}, "run_times": ["r²SCAN relaxation of a strained layer in the DFT code, 4 runs (20 atoms): 18 to 47 s each on 16 vCPUs (AMD EPYC).", "r²SCAN bands and permittivity of a strained layer in the DFT code, 2 runs (20 atoms): 55 to 125 s each on 16 vCPUs (AMD EPYC, Intel Xeon).", "r²SCAN, HSE06, dielectric-dependent hybrid and spin–orbit levels of a strained layer in the DFT code, 2 runs (20 atoms): 91 to 117 s each on 16 vCPUs (AMD EPYC).", "r²SCAN relaxation of the superlattice (120 atoms): 225 s on 16 vCPUs (AMD EPYC)."]}